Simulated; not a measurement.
{"formula": "Co2FeF6", "space_group": "P4_2/mnm", "property": "magnetic ordering temperature, exchange couplings and magnons", "method": {"name": "r²SCAN+U (U = 2.3 eV on Co and 2.5 eV on Fe) fit to collinear orders' energies, with a classical Monte Carlo", "program": "The DFT code and UppASD 6.0.2", "known_error": "On oxides and fluorides with a U it was mostly too low, and came within a quarter of the measured ordering temperature for 7 of 9 in our first test but only 1 of 11 in a second, where it gave 0.1 to 2 times the measured one, and it was far too high for a ferromagnetic iodide."}, "notes": ["The couplings are from the energies of collinear orders, with the relaxed crystal held. 23 runs were made, in cells of up to 36 atoms. The k-meshes have 24 to 75 points.", "The magnons are from linear spin-wave theory without anisotropy.", "The Curie–Weiss temperature is much rougher than an ordering temperature, and can have the wrong sign where couplings compete.", "A coupling's neighbours are the number of such pairs that an atom of its first site has, on average.", "With a U the couplings and magnons may still be too strong. Classical spins order too low, which can hide that in the temperature.", "The remaining notes are on the crystal's structure and ground state.", "In our tests on five chlorides and bromides, the gap in r²SCAN with a U was up to 1.5 eV too narrow. We have tested no fluoride, whose gap may be several eV too narrow.", "r²SCAN+U can choose the wrong magnetic order, or give one to a crystal that really has none."], "structure": {"cell": {"a": 4.693, "c": 9.689}, "sites": [["Co", "4e", 0, 0, 0.3332], ["Fe", "2a", 0, 0, 0], ["F", "4f", 0.3043, 0.3043, 0], ["F", "8j", 0.3024, 0.3024, 0.3305]], "relaxed_in": "r²SCAN+U (U = 2.3 eV on Co and 2.5 eV on Fe)", "starting_structure": "a guess, made by putting other elements into another crystal's structure, and relaxing or resizing it with learned potentials"}, "values": {"neel_temperature_K": 40, "mean_field_temperature_K": 57, "curie_weiss_temperature_K": -64, "model_keeps_the_order": true, "magnon_bandwidth_meV": 10, "fastest_magnon_speed_km_per_s": 3.0, "slowest_magnon_speed_km_per_s": 1.8, "mean_spins_with_what_they_induce_μB": {"Co": 3.0, "Fe": 4.0}, "chief_couplings": [{"pair": "Co–Fe", "distance_Å": 3.23, "neighbours": 1, "spins": "parallel", "J_meV": -0.04}, {"pair": "Co–Fe", "distance_Å": 3.69, "neighbours": 2, "spins": "opposed", "J_meV": -3.23}, {"pair": "Co–Fe", "distance_Å": 3.69, "neighbours": 2, "spins": "opposed", "J_meV": -0.79}, {"pair": "Co–Fe", "distance_Å": 5.7, "neighbours": 4, "spins": "parallel", "J_meV": -0.05}, {"pair": "Co–Fe", "distance_Å": 6.46, "neighbours": 1, "spins": "parallel", "J_meV": -0.03}, {"pair": "Co–Co", "distance_Å": 3.23, "neighbours": 1, "spins": "parallel", "J_meV": -0.51}, {"pair": "Co–Co", "distance_Å": 3.69, "neighbours": 4, "spins": "opposed", "J_meV": -1.98}, {"pair": "Co–Co", "distance_Å": 4.69, "neighbours": 4, "spins": "parallel", "J_meV": 0.0}, {"pair": "Co–Co", "distance_Å": 5.7, "neighbours": 4, "spins": "parallel", "J_meV": -0.05}, {"pair": "Co–Co", "distance_Å": 5.87, "neighbours": 8, "spins": "opposed", "J_meV": 0.01}, {"pair": "Co–Co", "distance_Å": 6.46, "neighbours": 1, "spins": "parallel", "J_meV": -0.05}, {"pair": "Co–Co", "distance_Å": 6.64, "neighbours": 2, "spins": "parallel", "J_meV": -0.15}, {"pair": "Fe–Fe", "distance_Å": 5.87, "neighbours": 8, "spins": "opposed", "J_meV": 0.02}, {"pair": "Fe–Fe", "distance_Å": 6.64, "neighbours": 2, "spins": "parallel", "J_meV": -0.18}]}, "ground_state": {"method": "r²SCAN+U", "program": "dft", "energy_above_hull_meV_per_atom": 2, "magnetic_order": "antiferromagnetic"}, "notes_on_the_results": {"notes": ["They are fitted to E = −Σ J e·e over pairs of unit vectors, so a positive J favours parallel spins. There are 16 couplings, out to 6.6 Å, which take in those of longer bonds. Of the couplings, 1 is too small to tell from none, and taken as none. The fit has no separate term for 2 bonds within that reach, the shortest at 6.64 Å, so their couplings are either missing or taken in by others. The fit misses the energies by 0.00 meV per spin, where those energies span 16 meV per spin.", "All of one atom's couplings add up to: Co +14.5, Fe +15.0 meV. In such a sum each counts as positive where it favours this order. In the model, parallel spins lie 16 meV per spin above this order, with the structure held.", "In the model this order is stable against every small turn, so no spiral, canting or other order lies lower.", "With the same couplings, quantum spins that all had one S would have mean-field and Curie–Weiss temperatures (S + 1)/S times as large as these classical ones. But the model's moments differ in size, and if the real spins do too, no such factor holds."]}, "run_times": {"this_property": ["r²SCAN+U single point, 12 runs (spin-polarised): from 13 s (18 atoms, 75 k-points) to 46 s (36 atoms, 36 k-points) on 4 vCPUs (AMD EPYC), summing to 6.0 min.", "r²SCAN+U single point, 11 runs (36 atoms, spin-polarised): from 13 s (24 k-points) to 29 s (36 k-points) on 16 vCPUs, summing to 3.8 min.", "UppASD, classical Heisenberg Monte Carlo temperature scan with the model's ground state and spin waves (6 spins and 98 couplings per cell, supercells of some thousands of spins): 24 s on 16 vCPUs (AMD EPYC).", "Together these used 91 vCPU-minutes."]}}